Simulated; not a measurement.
{"formula": "Cs2CeI4Br2", "space_group": "C2/m", "property": "band gap", "method": {"name": "HSE06, without phonons or spin–orbit coupling, but for the values that name the coupling", "program": "dft", "known_error": "In our three tests on gaps that end in an empty f level, HSE06 without spin–orbit coupling lay 0 to 1.1 eV above the measured optical gap."}, "notes": ["The change that spin–orbit coupling makes to the gap is from HSE06 made self-consistent with it.", "Coordinates of k are in the reciprocal axes of the conventional cell.", "The remaining notes are on the crystal's structure and ground state.", "r²SCAN leaves the 4f electron of trivalent Ce at the Fermi level, which can make an insulator a metal. A partly filled 4f shell has several states in r²SCAN, and a calculation can end in one that is up to 0.1 eV per atom above the lowest."], "caution": "The crystal's structure or ground state is in some doubt; see the notes after the results.", "values": {"band_gap_eV": 1.83, "gap_type": "indirect", "valence_top_at": "Γ", "conduction_bottom_at": "zone-boundary point k = (0.5, 0.5, 0)", "least_direct_gap_eV": 1.98, "least_direct_gap_at": "zone-boundary point k = (1, 0, 0)", "band_gap_with_spin_orbit_eV": 1.6, "least_direct_gap_with_spin_orbit_eV": 1.78}, "structure": {"cell": {"a": 13.933, "b": 8.29, "c": 8.487, "beta": 127.98}, "sites": [["Cs", "4i", 0.2485, 0, 0.7732], ["Ce", "2a", 0, 0, 0], ["I", "8j", 0.0229, 0.2552, 0.2756], ["Br", "4i", 0.2492, 0, 0.2106]], "relaxed_in": "r²SCAN+rVV10", "starting_structure": "a calculated one, made by putting other elements into a structure from the Materials Project or the Crystallography Open Database and relaxing it with the learned potential PET-OMat"}, "ground_state": {"method": "r²SCAN+rVV10", "program": "dft", "energy_above_hull_meV_per_atom": 7, "band_gap_eV": 0.93, "band_gap_with_spin_orbit_eV": 0.81, "magnetic_order": "none"}, "notes_on_the_results": {"notes": ["The remaining notes are on the crystal's structure and ground state.", "Its Ce comes out tetravalent, with no moment, which is doubtful in a compound without N, O, F or Cl: in our tests Ce was trivalent in all 30 such compounds that had a gap and a measured structure, though most of their formulas ask for that. So the real crystal, if it exists, may have moments on Ce, and then a narrower gap or none, whatever the method's usual error."]}, "run_times": {"this_property": ["HSE06 single point with band energies (9 atoms, 48 k-points, bands at 4 k-points): 1.7 min on 32 vCPUs (Intel Xeon).", "HSE06 single point (9 atoms, 2×2×2 k-mesh): 36 s on 16 vCPUs (Intel Xeon).", "HSE06+SOC single point (9 atoms, 2×2×2 k-mesh): 3.8 min on 16 vCPUs (Intel Xeon).", "Together these used 2.0 vCPU-hours."]}}